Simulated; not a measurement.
{"step": "CpH* → (Cp)* + H*", "covered_by": "Si*, 16 in the cell, or 15.3 a nm²", "abbreviations": {"CpH": "cyclopentadiene, C5H6", "Cp": "cyclopentadienyl, C5H5"}, "face": "δ-Ni₂Si(100)", "about": "Part of a network of reactions for the thermal atomic layer deposition of Ni2Si on itself. The slab was cut from the crystal at rev-vdW-DF2's lattice (a = 5.016, b = 3.715, c = 7.040 Å), and is 6.9 Å thick, with its lowest 44% of atoms held and Ni outermost. In rev-vdW-DF2 it had the lowest surface energy, by only 1 to 3%, of 57 endings of 9 low-index faces that aren't polar, each in its smallest cell, at chemical potentials midway between those of the film's equilibria with its two neighbouring solids. In rev-vdW-DF2's tests of this slab with Cl, CO and an adatom, a finer k-mesh than the energies' moved an energy of adsorption by up to 0.007 eV (0.5%), a wider cell (where the site was the same) by 0.009 eV (0.7%), and more held layers by 0.07 eV (5.0%), where the percentages are of those energies' mean size. The film is taken to be this form of the crystal, though it may grow in another, or be amorphous.", "method": "Plane-wave PAW DFT in our DFT code. rev-vdW-DF2 made the structures and vibrations, from starts that learned potentials proposed, and r²SCAN+rVV10, optB88-vdW and RPBE are single points on those structures. optB88-vdW is close kin to rev-vdW-DF2, so their agreement shows little. RPBE has no dispersion, so it binds large fragments too weakly, to the slab and to each other. A star marks what is adsorbed. Energies are electronic, with no zero-point energy unless they say so. PET-MAD ran with D3 dispersion. The slab is Ni48Si24, with its lowest 32 atoms held, in a cell of 1.05 nm² by 27.5 Å, with a dipole correction. Its k-mesh is 2×2 shifted for structures and 3×3 for energies, which are extrapolated from a Gaussian smearing of 0.2 eV. Each energy had a search for lower electronic states. rev-vdW-DF2's also tested for a magnet, and the other methods have spin only where it found one. In a bond or a structure the slab's atoms are marked (s) and the layer's (l), and z is from the slab's highest atom under the layer alone. Atoms count as bonded within 1.22 times the sum of their covalent radii plus 0.1 Å, and hollows of different stacking aren't told apart. Wavenumbers are with the slab held still, so by the reduced mass the stretch of a bond to one of its atoms is too low, by up to about half where that atom is much the lighter. The layer is held still too, so the stretch of a heavy atom's bond to one of its light atoms can be several times too low. The layer serves as the surface. Its atoms stay near their places in the lowest arrangement found in which all touch the slab, and none of the slab's moves by over about 1.8 Å. Each energy is taken against that layer alone. Whatever the equation names is added to the whole layer. Whether such a layer would form, or last at a process's temperature, isn't tested here. Each reactant and product is at its lowest found, in a cell of its own with the whole layer.", "the_layer_alone_in_rev-vdW-DF2": {"copies_by_their_bonds": {"Si to 3 Ni and 2 Si": 5, "Si to 1 Ni": 4, "Si to 2 Ni": 3, "Si to 2 Ni and 1 Si": 2, "Si to 3 Ni and 3 Si": 1, "Si to 3 Ni": 1}, "contacts_of_bonding_length_between_copies": {"Si–Si": 23}}, "search": "The learned potential PET-MAD began 18 scans and 40 guesses with the bonds half made, and refined the lowest. DFT tried 3 of its lowest paths, and a lower one may exist. Moves between sites are taken to be faster than the step.", "known_errors": ["Against 15 barriers of small molecules on Ru, Rh, Ir and NiAl, derived from measurements (three are those of functionals that match molecular beams, one of them RPBE), the mean absolute error was 0.41 eV (46% of the mean size) in rev-vdW-DF2, 0.50 (55%) in r²SCAN+rVV10, 0.35 (39%) in optB88-vdW and 0.16 (18%) in RPBE. On average rev-vdW-DF2 put the 7 from the gas 0.56 eV (77%) too low, the 5 splittings on the surface 0.29 eV (31%) too low and the 3 recombinations 0.28 eV (22%) too high. In rev-vdW-DF2, 29 differences between them of over 0.2 eV (0.87 on average) were 58% off, and 86% had the right sign. So rev-vdW-DF2 missed our pass mark (0.2 eV and 25%, with differences under 50% off and 85% right in sign). RPBE met it. Trends between faces are barely tested. No measured case had a halogen, a precursor or a large ligand, or was on Mo or a silicide.", "That check is of clean faces. Among spectators only two values were checked, water's binding among O on Ru and CO's barrier to burning among O on Rh (with 0.44 of a layer, against the measured 0.5), and the mean absolute error was 0.18 eV (20% of the mean size) in rev-vdW-DF2, 0.33 (37%) in r²SCAN+rVV10, 0.18 (21%) in optB88-vdW and 0.27 (30%) in RPBE. These are too few for a pass.", "A lower arrangement may exist. A fragment that is no step's reactant has seldom had such a start.", "Of 161 random states and tops on covered faces, a search twice as long from another seed found one lower by over 0.1 eV for 29 (18%), by 1.12 eV at most, and only a higher one for 25. It found one for 1 of the 2 that had none.", "In 14 random cases with no spin in the narrower cells, VASP's r²SCAN+rVV10 gave the saddles' heights over their two ends within 0.008 eV of this program's on average (1.0% of their mean size), and 0.04 eV at worst."], "outcome": "The top is a saddle that was converged on DFT's forces, with a negative curvature along its mode. DFT relaxations from its two sides gave the structures before and after it. Those could stop at 0.05 eV/Å, so either may be a shelf and no true minimum.", "top_above_the_reactants_eV": {"covered": {"rev-vdW-DF2": 1.26, "r²SCAN+rVV10": 1.35, "optB88-vdW": 1.26, "RPBE": 1.13, "range": "0.22 eV, 18% of their mean size (0.09 eV without RPBE)"}, "clean": {"rev-vdW-DF2": 1.05, "r²SCAN+rVV10": 1.07, "optB88-vdW": 1.16, "RPBE": 1.17}}, "top_above_the_free_molecule_eV": {"covered": {"rev-vdW-DF2": -0.08, "r²SCAN+rVV10": -0.19, "optB88-vdW": -0.08, "RPBE": 0.79, "range": "0.98 eV, 344% of their mean size (0.11 eV without RPBE)", "signs": "differ, but only by RPBE's"}, "clean": {"rev-vdW-DF2": -1.1, "r²SCAN+rVV10": -1.34, "optB88-vdW": -0.91, "RPBE": 0.18}}, "top_above_the_products_eV": {"covered": {"rev-vdW-DF2": 1.07, "r²SCAN+rVV10": 0.93, "optB88-vdW": 1.26, "RPBE": 0.81, "range": "0.45 eV, 44% of their mean size (0.33 eV without RPBE)"}, "clean": {"rev-vdW-DF2": 0.68, "r²SCAN+rVV10": 0.64, "optB88-vdW": 0.73, "RPBE": 0.71}}, "reaction_energy_eV": {"covered": {"rev-vdW-DF2": 0.2, "r²SCAN+rVV10": 0.42, "optB88-vdW": 0.0, "RPBE": 0.32, "range": "0.42 eV, 179% of their mean size (0.42 eV without RPBE)", "signs": "too near zero to tell"}, "clean": {"rev-vdW-DF2": 0.37, "r²SCAN+rVV10": 0.43, "optB88-vdW": 0.43, "RPBE": 0.46}}, "rise_of_the_top_from_the_clean_face_eV": {"rev-vdW-DF2": 1.02, "r²SCAN+rVV10": 1.15, "optB88-vdW": 0.82, "RPBE": 0.6, "range": "0.55 eV, 61% of their mean size (0.33 eV without RPBE)", "signs": "agree"}, "rates": {"about": "By transition-state theory, at kT/h over the highest in free energy of the top and the two sides, with no tunnelling, diffusion or count of equivalent paths. Where two fragments meet, a constant is per site, and is to be multiplied by both coverages. The adsorbate's atoms vibrate harmonically on a rigid slab, with imaginary modes and those under 50 cm⁻¹ raised to that, which understates the entropy of what is loosely bound. They leave out the layer's own vibrations and the entropy of its arrangements.", "°C": [200, 300, 400], "forward": {"rev-vdW-DF2_zero_point_change_to_the_top_eV": -0.2, "rev-vdW-DF2_prefactor_over_the_top_at_300_°C_per_s": "7.2e+13", "log10_rate_constant_per_s": {"rev-vdW-DF2": [2.4, 4.5, 6.0], "r²SCAN+rVV10": [1.5, 3.7, 5.3], "optB88-vdW": [2.4, 4.5, 6.0], "RPBE": [3.9, 5.7, 7.0], "range": [2.4, 2.0, 1.7], "range_without_RPBE": [0.9, 0.8, 0.7]}}, "backward": {"rev-vdW-DF2_zero_point_change_to_the_top_eV": -0.08, "rev-vdW-DF2_prefactor_over_the_top_at_300_°C_per_s": "1.5e+14", "log10_rate_constant_per_s": {"rev-vdW-DF2": [3.6, 5.5, 6.9], "r²SCAN+rVV10": [5.0, 6.7, 7.9], "optB88-vdW": [1.5, 3.8, 5.5], "RPBE": [6.3, 7.8, 8.8], "range": [4.8, 4.0, 3.3], "range_without_RPBE": [3.5, 2.9, 2.4]}}, "from_the_gas": {"about": "Of an ideal gas that is trapped at every collision, and then either leaves or takes this step, on 15 sites a nm².", "collisions_per_site_and_s_at_10_Pa": [9900.0, 9000.0, 8300.0], "log10_chance_per_collision": {"rev-vdW-DF2": [-2.4, -2.6, -2.8], "r²SCAN+rVV10": [-1.3, -1.7, -1.9], "optB88-vdW": [-2.4, -2.6, -2.8], "RPBE": [-11.7, -10.3, -9.3], "range": [10.4, 8.6, 7.4], "range_without_RPBE": [1.1, 0.9, 0.9]}}}, "in_rev-vdW-DF2": {"apart": {"CpH*": "C to 1 Si (×2)", "(Cp)*": "C to 1 Si (×3)", "H*": "H to 1 Si"}, "along_the_path": {"before": {"eV_against_the_top_on_the_structures_mesh": -1.25, "parting_C7–H8_Å": 1.1, "bonded": "C to 1 Si (×2)"}, "top": {"eV_against_the_top_on_the_structures_mesh": 0.0, "parting_C7–H8_Å": 1.35, "bonded": "C to 1 Si; H to 1 Si"}, "after": {"eV_against_the_top_on_the_structures_mesh": -0.68, "parting_C7–H8_Å": 3.82, "bonded": "C to 1 Si; H to 1 Si"}}, "at_the_top": {"bonds_to_the_slab_Å": {"C5–Si(l)": [1.99], "H8–Si(l)": [1.83]}, "own_bonds_Å": {"C1–C3": 1.38, "C3–C5": 1.48, "C5–C7": 1.51, "C7–H8": 1.35, "C1–C10": 1.42, "C7–C10": 1.42}, "bader_charge_e": -0.46, "bader_charges_e": {"C1": -0.02, "C3": -0.05, "C5": -0.54, "C7": -0.07, "C10": -0.02}, "work_function_eV": {"the_layer_alone": 4.84, "with_it": 4.1}, "wavenumbers_cm-1": "876i 43 80 120 144 239 300 521 594 720 759 788 802 886 895 920 956 973 1044 1053 1076 1091 1176 1191 1259 1367 1392 1468 2927 3030 3095 3110 3129", "structure_Å": "C1 0.00 0.00 5.30; H2 0.72 -0.42 6.00; C3 0.30 0.56 4.08; H4 1.29 0.68 3.65; C5 -0.95 0.98 3.40; H6 -0.97 2.04 3.11; C7 -2.04 0.59 4.37; H8 -2.59 -0.49 3.77; H9 -2.97 1.17 4.43; C10 -1.40 0.08 5.53; H11 -1.91 -0.26 6.43; Si(l) -1.13 -0.08 1.72; Si(l) -3.11 -1.45 2.29"}}, "notes_on_the_results": {"doubts": ["(Cp)* moves an atom of the slab or the layer by 0.89 Å, so it doesn't simply lie on the face as that was cut."]}, "run_times": ["a search for a fragment's layers with the learned potential PET-MAD (97 atoms): 3,870 s on 16 vCPUs (AMD EPYC).", "anneals by molecular dynamics, and relaxations with a learned potential, and not DFT (88 atoms): 92 s on one shared H100.", "relaxations with a learned potential, and not DFT (88 atoms): 1 s on one shared H100.", "rev-vdW-DF2 relaxation of a slab in our DFT code, 5 runs (88 atoms): 44 to 139 s each on 16 vCPUs (AMD EPYC, Intel Xeon).", "rev-vdW-DF2 single point on a slab in our DFT code, with a search for lower electronic states, 4 runs (88 to 99 atoms): 26 to 366 s each on 16 vCPUs (AMD EPYC).", "a search for a fragment's poses with the learned potential PET-MAD (99 atoms): 754 s on 16 vCPUs (Intel Xeon).", "a search for a step's saddles with the learned potential PET-MAD (99 atoms): 779 s on 16 vCPUs (Intel Xeon).", "rev-vdW-DF2 search for a saddle and its ends in our DFT code, with the learned potential PET-MAD choosing the steps (99 atoms): 2,435 s on 16 vCPUs (Intel Xeon).", "r²SCAN+rVV10 single point on a slab in our DFT code, with a search for lower electronic states, 2 runs (88 to 99 atoms): 150 to 171 s each on 16 vCPUs (AMD EPYC).", "optB88-vdW single point on a slab in our DFT code, with a search for lower electronic states, 2 runs (88 to 99 atoms): 77 to 98 s each on 16 vCPUs (AMD EPYC, Intel Xeon).", "RPBE single point on a slab in our DFT code, with a search for lower electronic states, 2 runs (88 to 99 atoms): 87 to 118 s each on 16 vCPUs (Intel Xeon).", "rev-vdW-DF2 force constants of an adsorbate by finite differences in our DFT code, 2 runs (99 atoms): 1,005 to 1,011 s each on 16 vCPUs (AMD EPYC, Intel Xeon)."]}